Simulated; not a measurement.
{"formula": "MnCO3", "space_group": "R-3c", "property": "the elastic constants, and the bulk, shear and Young's moduli", "method": {"name": "small strains, starting from the crystal as relaxed in vdW-DF3-opt2", "program": "VASP 6.6.1", "run_in": "vdW-DF3-opt2", "as_run": ["VASP strained the relaxed crystal, in vdW-DF3-opt2."], "by_quantity": ["bulk modulus: vdW-DF3-opt2, Hill's mean"], "in_general": "The cell is strained slightly along each independent direction, its atoms are relaxed, and the elastic constants are read from the stresses, in the ground state's own method and magnetic order. The moduli are Hill's means for a dense polycrystal at 0 K. They say how a perfect crystal gives at first, and nothing of when it yields or breaks. Our DFT code, VASP or ABINIT gives the forces and stresses, and our own scripts fit the constants to them. Outside our DFT code they also relax the atoms, and they correct VASP's stress for its cutoff."}, "notes": ["VASP strained the relaxed crystal, in vdW-DF3-opt2."], "structure": {"cell": {"a": 4.77, "c": 15.417}, "sites": [["Mn", "6b", 0, 0, 0], ["C", "6a", 0, 0, 0.25], ["O", "18e", 0.2716, 0, 0.25]], "relaxed_in": "vdW-DF3-opt2", "starting_structure": "a measured one from the Crystallography Open Database"}, "values": {"bulk_modulus_in_GPa": 106, "shear_modulus_in_GPa": 46, "Young's_modulus_in_GPa": 120}, "notes_on_the_results": {"notes": ["Elastic constants in GPa (atoms relaxed under strains of about 1%, x along a and y in the plane of a and b): C₁₁ = 209, C₁₂ = 88.3, C₁₃ = 71.1, C₃₃ = 121, C₄₄ = 41.5, C₁₄ = 17.0.", "A polycrystal, by Hill's mean: bulk modulus 106 GPa, shear modulus 45.8 GPa, Young's modulus 120 GPa, Poisson's ratio 0.31."]}, "run_times": {"this_calculation": ["The learned potential PET-OMat, finite-difference Hessian to precondition DFT's relaxation, 5 runs (10 atoms): 7 to 9 s each on 4 vCPUs (Intel Xeon), summing to 41 s.", "VASP, vdW-DF3-opt2 relaxation in a fixed cell for the elastic constants, 5 runs (10 atoms, 196 k-points, spin-polarised): from 1.8 min (2 steps) to 7.9 min (4 steps) on 16 vCPUs, summing to 25 min.", "Together these used 6.7 vCPU-hours."]}}